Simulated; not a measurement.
{"formula": "AgVBr4", "space_group": "C2/c", "property": "electric field gradients and quadrupole couplings", "method": {"name": "r²SCAN+U+rVV10 (U = 1 eV on V)", "program": "dft", "known_error": "In our tests on 74 crystals, none a known magnet or with a U, 83 quadrupole couplings lay typically 10% from the measured ones, but small ones can be far off, and in four salts with nearly degenerate d orbitals Fe's Mössbauer splittings were mostly 1.6 to 3 times too large."}, "notes": ["The gradients are for atoms at rest. Vzz is the tensor's principal value of largest size. A coupling is the size of eQVzz/h, for the isotope's tabulated quadrupole moment Q (Stone, IAEA, INDC(NDS)-0833, 2021). A site's number counts its element's sites in the structure's order.", "The gradients are those of the magnetic state, whose order, uneven filling of the orbitals or slight distortion can give a site a gradient or an asymmetry that the structure's symmetry forbids. Where it makes a site's atoms differ, the largest is given. An NQR line leaves out the hyperfine field of that order, which would split it.", "The remaining notes are on the crystal's structure and ground state.", "In our tests on five chlorides and bromides, the gap in r²SCAN with a U was up to 1.5 eV too narrow.", "r²SCAN+U+rVV10 can choose the wrong magnetic order, or give one to a crystal that really has none."], "caution": "The crystal's structure or ground state is in some doubt; see the notes after the results.", "structure": {"cell": {"a": 7.565, "b": 15.877, "c": 6.462, "beta": 124.75}, "sites": [["Ag", "4e", 0, 0.1974, 0.25], ["V", "4e", 0, 0.9385, 0.25], ["Br", "8f", 0.2379, 0.1739, 0.7572], ["Br", "8f", 0.2362, 0.0517, 0.2365]], "relaxed_in": "r²SCAN+U+rVV10 (U = 1 eV on V)", "starting_structure": "a calculated one from the Alexandria database"}, "values": {"sites": {"Ag": {"Vzz_1e21_V_per_m2": -6.47, "asymmetry": 0.4}, "V": {"Vzz_1e21_V_per_m2": -8.47, "asymmetry": 0.01, "isotope": "51V", "quadrupole_coupling_size_MHz": 10.7, "highest_NQR_line_MHz": 2.28}, "Br1": {"Vzz_1e21_V_per_m2": 23.2, "asymmetry": 0.77, "Vzz_axis": "towards a neighbouring V", "isotope": "79Br", "quadrupole_coupling_size_MHz": 173, "highest_NQR_line_MHz": 94.8}, "Br2": {"Vzz_1e21_V_per_m2": -13.3, "asymmetry": 0.68, "Vzz_axis": "at 87° to its shortest bond (to V)", "isotope": "79Br", "quadrupole_coupling_size_MHz": 99.4, "highest_NQR_line_MHz": 53.5}}}, "ground_state": {"method": "r²SCAN+U+rVV10", "program": "dft", "energy_above_hull_meV_per_atom": 40, "magnetic_order": "ferromagnetic"}, "notes_on_the_results": {"notes": ["By Löwdin's projections, Br1's p orbital along the axis of Vzz holds 1.70 electrons, and the two across it 1.88 each on average; Br2's p orbital along the axis of Vzz holds 1.88 electrons, and the two across it 1.76 each on average. These counts move charge from anions to cations, so they compare only between sites with like neighbours, and to about 0.03 electron. In our tests an imbalance of under 0.2 electron followed the gradient poorly.", "The remaining notes are on the crystal's structure and ground state.", "The electrons with a U may settle in several states, and this is the lowest that a search found in this cell."]}, "run_times": {"this_property": ["r²SCAN+U+rVV10 single point with electric field gradients (12 atoms, 128 k-points, spin-polarised): 35 s on 16 vCPUs (Intel Xeon).", "r²SCAN+U+rVV10 single point (12 atoms, 128 k-points, spin-polarised): 42 s on 16 vCPUs (Intel Xeon).", "Together these used 21 vCPU-minutes."]}}